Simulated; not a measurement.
{"formula": "Ba2LaAl2As4", "space_group": "C2/m", "property": "Bader charges", "method": {"name": "r²SCAN+rVV10, with Bader's analysis of the density", "program": "our DFT code", "known_error": "In our tests on over 100 crystals, our DFT code's and VASP's mean charges of an element differed by 0.01 e in the median, and by about 0.3 e at most, in perchlorates, where our DFT code's match a calculation with all the electrons."}, "notes": ["Sites are numbered by element in the order of the structure's list, and are given only where an element's atoms differ by 0.05 e or more.", "A Bader charge is not an oxidation state: in a salt it's usually smaller, and in an alloy it also counts how the atoms share the space.", "Our own script averages the atoms' charges, and gives any maximum of the density on a bond between two like atoms of a non-metal or metalloid to those atoms.", "Electrons between the atoms, as in an electride, count as an atom's unless the density has a maximum there."], "values": {"mean_charges_e": {"Ba": 1.29, "La": 1.6, "Al": 1.84, "As": -1.96}, "charges_of_unlike_sites_e": {"As1": -2.09, "As2": -1.84}, "mean_basin_volumes_Å3": {"Ba": 29.1, "La": 22.5, "Al": 8.8, "As": 37.4}}, "structure": {"cell": {"a": 15.864, "b": 4.295, "c": 7.75, "beta": 110.21}, "sites": [["Ba", "4i", 0.1285, 0, 0.552], ["La", "2a", 0, 0, 0], ["Al", "4i", 0.324, 0, 0.0145], ["As", "4i", 0.2105, 0, 0.1798], ["As", "4i", 0.4727, 0, 0.2532]], "relaxed_in": "r²SCAN+rVV10", "starting_structure": "a calculated one from the Alexandria database"}, "ground_state": {"method": "r²SCAN+rVV10", "program": "our DFT code", "energy_above_hull_meV_per_atom": 81, "magnetic_order": "none"}, "run_times": {"this_property": ["Our DFT code, r²SCAN+rVV10 single point with Bader charges (9 atoms, 432 k-points): 21 s on 16 vCPUs (Intel Xeon)."]}}